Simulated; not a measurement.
{"formula": "HoOs2Si2", "space_group": "I4/mmm", "property": "surface energy and work function", "of": {"face": "(0 0 1)", "terminations": ["Ho, with Si at 1.23 Å beneath it as cut", "Si, with 2 Os at 1.16 Å beneath it as cut"]}, "method": {"name": "r²SCAN on a slab", "program": "our DFT code", "known_error": "In our r²SCAN tests, work functions were 0.2 eV too low on average and up to 0.7 (37 faces of 16 crystals), and five elements' mean surface energies within 21% of measurement; compounds' are untested."}, "notes": ["The surface stress is rough: in our test on one face of a metal, it went from 0.8 to 1.9 N/m with the mesh and the thickness.", "The cut breaks 23.2 Ho–Os (3.17 Å), 23.2 Ho–Si (3.18 Å) and 5.8 Si–Si (2.46 Å) bonds per nm², for the two new faces together.", "The slab's two sides differ, so its energy and stress are their means, and any pair of numbers is in the order of the terminations.", "The slab is bare and stoichiometric. A learned potential (PET-OMat) chose its cut and starting positions, from which r²SCAN relaxed it, with its middle held. A reconstruction may have been missed, and no other thickness was tried.", "The values leave out spin–orbit coupling.", "The remaining notes are on the crystal's structure and ground state.", "Ho is calculated as trivalent, with its 4f electrons held in the core, so their moment and levels are left out. Its PAW file is pslibrary's, regenerated with an added f projector that was set by agreement with VASP.", "The ground state's values with spin–orbit coupling are our DFT code's without it, plus the changes that VASP finds in r²SCAN, since our DFT code can't add it with our PAW files that hold 4f electrons in the core."], "structure": {"cell": {"a": 4.154, "c": 9.572}, "sites": [["Ho", "2a", 0, 0, 0], ["Os", "4d", 0, 0.5, 0.25], ["Si", "4e", 0, 0, 0.3714]], "relaxed_in": "r²SCAN", "starting_structure": "a measured one from the Crystallography Open Database", "slab": {"atoms": 15, "thickness_A": 14.4, "surface_cell": {"a": 4.15, "b": 4.15, "gamma": 90.0}}}, "values": {"mean_surface_energy_J_per_m2": 1.78, "work_function_eV": [2.65, 4.96], "mean_tensile_surface_stress_averaged_over_directions_N_per_m": 0.2, "outer_atoms_move_out_from_slab_middle_A": [{"Ho": -0.35}, {"Si": -0.1}]}, "ground_state": {"method": "r²SCAN", "program": "our DFT code", "energy_above_hull_meV_per_atom": 0, "magnetic_order_without_4f_moments": "none"}, "notes_on_the_results": {"notes": ["Another cut of this face gives 1.72 J/m²."]}, "run_times": {"this_property": ["The learned potential PET-OMat, first guess at the structure, which DFT may not use (5 atoms): 10 s on 4 vCPUs (Intel Xeon).", "The learned potential PET-OMat, screening and relaxations of candidate slabs, 3 runs (at most 112 atoms): from 25 s (1 face) to 2.6 min (12 faces) on 16 vCPUs, summing to 3.5 min.", "Our DFT code, r²SCAN relaxation in a fixed cell, 5 runs (cell with vacuum): from 15 s (15 atoms, 81 k-points, 4 steps) to 62 s (40 atoms, 36 k-points, 6 steps) on 16 vCPUs (AMD EPYC), summing to 3.3 min.", "Our DFT code, r²SCAN single point, 4 runs: from 33 s to 59 s (both of those: 5 atoms, 2,366 k-points) on 4 vCPUs (AMD EPYC), summing to 2.9 min.", "Our DFT code, r²SCAN single point, 6 runs: from 19 s (10 atoms, 1,404 k-points) to 73 s (40 atoms, 78 k-points, cell with vacuum) on 16 vCPUs (AMD EPYC), summing to 4.6 min.", "Together these used 3.3 vCPU-hours.", "These runs were for 5 cuts of its faces together."]}}